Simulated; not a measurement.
{"formula": "Ag3Au4In", "space_group": "I4/mmm", "property": "band gap", "method": {"name": "HSE06, without phonons or spin–orbit coupling", "program": "dft", "known_error": "In our tests HSE06 closed several narrow gaps, of up to 0.3 eV, and an optical one of 0.75 eV. A zero can also be false where the real crystal has a lower symmetry."}, "values": {"band_gap_eV": 0.0, "band_gap_with_spin_orbit_eV": null}, "structure": {"cell": {"a": 4.187, "c": 16.319}, "sites": [["Ag", "2a", 0, 0, 0], ["Ag", "4e", 0, 0, 0.2483], ["Au", "8g", 0, 0.5, 0.1261], ["In", "2b", 0, 0, 0.5]], "relaxed_in": "r²SCAN", "starting_structure": "a calculated one from the Alexandria database"}, "ground_state": {"method": "r²SCAN", "program": "dft", "energy_above_hull_meV_per_atom": 19, "band_gap_eV": 0.0, "band_gap_with_spin_orbit_eV": 0.0, "magnetic_order": "none"}, "notes_on_the_results": {"notes": ["HSE06 with spin–orbit coupling wasn't run, since so plain a metal would have no gap with it either."]}, "run_times": {"this_property": ["HSE06 single point with band energies (8 atoms, 147 k-points, bands at 6 k-points): 27 s on 16 vCPUs (AMD EPYC)."]}}